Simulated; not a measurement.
{"formula": "CaBiF6", "space_group": "C2/m", "property": "one free layer's structure and bands, and the energy to peel it off the crystal", "method": {"name": "r²SCAN+rVV10, with HSE06 for the gap that is marked so", "program": "dft", "known_error": "Layers with moments or a Hubbard U are all but untested against measurement, and in our tests of r²SCAN+rVV10 on others its exfoliation energies lay within the wide scatter of measurements for three crystals and 35% under the one measurement for a fourth, the gaps of 11 monolayers were on average a fifth narrower than tunnelling spectra give on a substrate (which itself narrows them), and the ionisation energies of three dichalcogenides were within 0.15 eV of the usual values on a substrate, so that with the narrow gaps their affinities came out 0.4 to 0.6 eV too large, while wide-gap BN's ionisation energy was 1.5 eV too small. Those tests were all without HSE06."}, "notes": ["Here k is in the reciprocal vectors of the layer's cell.", "The layer's other figures leave out spin–orbit coupling.", "The free layer keeps the order of spins that it has within the crystal, and no other was tried.", "Without a Hubbard U, r²SCAN can turn an insulating oxide or halide with moments into a metal, so the real layer may have a much wider gap.", "The shortest contact between the crystal's layers is F–F.", "The layer was relaxed with about 14 Å of vacuum between its images, keeping its symmetry, and wasn't tested for distortions or unstable vibrations. Its cell is converged to about 0.3% by its stress, with any steps made between relaxations in fixed cells.", "The space group and the ground state are the bulk crystal's, as are the sizes of the errors in the later notes, though their warnings about the method hold for the layer too.", "The remaining notes are on the crystal's structure and ground state.", "Without a U, r²SCAN+rVV10 can turn an insulating oxide or halide with moments into a metal.", "r²SCAN+rVV10 can give a metal moments that are too large, or that the real one lacks, and can choose the wrong order."], "caution": "Some of these results are doubtful; see the notes after them.", "structure": {"free_layer": {"layer_group_in_its_standard_setting": "cmmm", "cell": {"a": 5.595, "b": 5.595, "gamma": 102.21}, "columns": ["element", "x", "y", "height_Å", "moment_within_its_sphere_μB"], "atoms": [["Ca", 0.0, 0.0, 0.0, 0.01], ["Bi", 0.5, 0.5, 0.0, 0.14], ["F", 0.2647, 0.2647, -1.352, 0.13], ["F", 0.7353, 0.7353, -1.352, 0.13], ["F", 0.2546, 0.7454, 0.0, 0.1], ["F", 0.7454, 0.2546, 0.0, 0.1], ["F", 0.2647, 0.2647, 1.352, 0.13], ["F", 0.7353, 0.7353, 1.352, 0.13]], "relaxed_in": "r²SCAN+rVV10"}, "bulk_crystal": {"cell": {"a": 5.581, "b": 8.198, "c": 5.567, "beta": 100.93}, "sites": [["Ca", "2a", 0, 0, 0], ["Bi", "2d", 0, 0.5, 0.5], ["F", "4i", 0.2246, 0, 0.7148], ["F", "8j", 0.2172, 0.3358, 0.7522]], "relaxed_in": "r²SCAN+rVV10", "starting_structure": "a calculated one from the Alexandria database"}}, "values": {"exfoliation_energy_meV_per_Å2": 18.4, "exfoliation_energy_meV_per_atom": 70, "layer_band_gap_eV": 0.39, "layer_gap_is_direct": false, "layer_least_direct_gap_within_one_spin_eV": 2.81, "layer_valence_top_at": "k = (0.5, 0)", "layer_conduction_bottom_at": "Γ", "layer_band_gap_hse06_eV": 1.29, "layer_band_gap_with_spin_orbit_eV": 0.39, "layer_ionisation_energy_eV": 7.81, "layer_electron_affinity_eV": 7.42, "layer_magnetic_order": "ferromagnetic", "layer_net_moment_μB_per_formula_unit": 1.0, "layer_thickness_between_outermost_nuclei_Å": 2.7, "layer_strain_when_freed_percent": {"least": -1.0, "greatest": 1.3}, "layer_spacing_in_the_crystal_Å": 4.1, "shortest_contact_between_layers_Å": 2.76}, "ground_state": {"method": "r²SCAN+rVV10", "program": "dft", "energy_above_hull_meV_per_atom": 148, "magnetic_order": "ferromagnetic", "kind_of_order_is_decided_in_this_method": false}, "notes_on_the_results": {"notes": ["The edges of the layer's gap belong to opposite spins.", "Where the edges lie is less sure than the gap, since other valleys may come close.", "In HSE06, by the DFT code, at the same positions and without spin–orbit coupling, the layer's gap is 1.29 eV. The crystal's gap in HSE06 is 0.89 eV.", "In the DFT code's r²SCAN+rVV10, the layer's gap is 0.39 eV with spin–orbit coupling and 0.39 eV without. The run with the coupling was started with the spins along the layer's normal.", "The remaining notes are on the crystal's structure and ground state.", "Another structure of this formula, one from the Materials Project in space group R-3, lies 38 meV per atom below the crystal.", "The magnetic order is undecided, since a rougher run with opposed spins, which are slight within the atomic spheres, ended near or below parallel spins and wasn't followed up.", "By the formula's charges, its Bi has a partly filled s shell, so in the real crystal those ions may split into two valences, and have no moments. In our tests the lowest forms of BaBiO₃, SrBiO₃ and BiO₂ had two Bi sites and no moments."]}, "run_times": {"this_property": ["r²SCAN+rVV10 single point, 59 runs (8 atoms, spin-polarised): from 21 s (100 k-points, cell with vacuum) to 81 s (1,600 k-points) on 16 vCPUs (AMD EPYC), summing to 52 min.", "r²SCAN+rVV10 single point (8 atoms, 36 k-points, spin-polarised, cell with vacuum): 21 s on 4 vCPUs (AMD EPYC).", "r²SCAN+rVV10 relaxation in a fixed cell, 5 runs (8 atoms, 100 k-points, spin-polarised, cell with vacuum): from 26 s (4 steps) to 37 s (5 steps) on 16 vCPUs (AMD EPYC), summing to 2.5 min.", "r²SCAN+rVV10 single point with band energies, 5 runs (8 atoms, spin-polarised, cell with vacuum): from 10 s (24 k-points, bands at 15 k-points) to 19 s (36 k-points, bands at 70 k-points) on 16 vCPUs (AMD EPYC), summing to 69 s.", "HSE06 single point with band energies, 2 runs (8 atoms, spin-polarised): 22 s (16 k-points, bands at 2 k-points, cell with vacuum) and 37 s (144 k-points, bands at 3 k-points) on 16 vCPUs (AMD EPYC).", "r²SCAN+rVV10+SOC single point with band energies (8 atoms, 24 k-points, bands at 15 k-points, cell with vacuum): 17 s on 16 vCPUs (AMD EPYC).", "Together these used 15 vCPU-hours."]}}